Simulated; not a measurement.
{"material": "HfW₂ on c-BN(110)", "family": "contacts to nitride semiconductors", "design": {"semiconductor": "c-BN", "face": "(110)", "contact": "HfW2"}, "name": "HfW₂ on c-BN(110)", "semiconductor": "c-BN", "semiconductor_face": "(110)", "contact": "HfW2", "contact_structure": "relaxed from COD 1538989", "contact_space_group": "Fd-3m", "spin": "none, so any magnetic order is left out", "terminating_element": null, "segregated_element": null, "method": "Periodic cells of alternating semiconductor and contact, each with two interfaces and its own orientation of the contact, which takes the strain. The learned potential PET-MAD chose each cell's endings and arrangement. Our DFT code then relaxed all but the semiconductor's middle in r²SCAN (PAW, 480 eV). A barrier joins r²SCAN's Fermi level to the bulk's HSE06 band edges through the electrostatic potential in that middle, with spin–orbit coupling in the valence edge. It and the interface energy are means of the cell's two interfaces. The interface energy is against the bulk semiconductor and the strained contact, whose strain energy is the learned potential's, at the chemical potentials given, which are in the middle of any range that is left free, and against the pure element for any added atoms. That with no reservoir has each cell at the potentials that favour it least, of those that the two crystals allow. A relaxation has settled once its forces are under 0.12 eV/Å and the next step promises under 0.03 eV, or once they are under 0.35 eV/Å and two steps have gained under 0.03 eV.", "check_against_measurements": {"summary": "This method failed its comparison with measurements on such contacts. Against published electron barriers of 13 contacts on GaN and AlN, it was 1.16 eV off (root mean square), though studies of n-type and p-type layers differ by more than that among themselves. Within one study, the difference between two contacts was 1.00 eV off, which is worse than the 0.42 eV of predicting none. AlGaN₂, BN, most compounds and interface energies are unchecked. That comparison came before the search was made to favour stoichiometric faces, and a rerun of most of its cases was still worse than predicting none. The calculated gaps of GaN and AlN are 3.15 and 5.61 eV, against a measured 3.43 (Liu et al., MRS Proceedings) and 6.02 (Physical Review B 82, 075208, 2010). So these values are this method's, and aren't known to be a real contact's.", "properties": {}}, "notes": ["every interface is clean and at 0 K; the search lets the outer 3 to 4 Å of each crystal mix, which for a reactive metal can take up most or all of the contact, as that may be only 11 Å thick", "the search is short and can miss the lowest arrangement, and the barriers have no image lowering or band bending", "the k-mesh is shifted to leave out the zone's centre, so states at a band's very edge aren't sampled; a negative barrier means that the Fermi level lies in the band, and its size is rough", "VASP supplied the band edges' small steps from the k-mesh to the true extrema, and the spin–orbit shift", "in choosing the cells, any more or less N than a stoichiometric face has was priced at whichever end of the semiconductor's range of chemical potentials favours it least"], "electron_barrier_eV": 3.36, "hole_barrier_eV": 2.42, "hse06_band_gap_eV": 5.78, "interface_energy_J_per_m2": 3.36, "interface_energy_with_no_reservoir_J_per_m2": 3.71, "values_are": "means over the cells", "cells_without_a_result": 0, "barrier_standard_error_eV": 0.19, "barrier_standard_error_is": "from the 0.27 eV by which such a contact's cells usually scatter", "chemical_potentials_against_the_elements_eV": {"B": -1.32, "N": -1.32, "Hf": -0.25, "W": -0.12}, "cells": [{"contact_face": "(100)", "contact_strains_percent": [1.0, -4.7], "area_angstrom2": 55.4, "formula": "B94Hf16N96W28", "electron_barrier_eV": 3.4, "hole_barrier_eV": 2.38, "interface_energy_J_per_m2": 3.08, "k_mesh": [6, 4, 1], "largest_force_eV_per_angstrom": 0.344, "relaxation_settled": true, "thickest_mixed_layer_angstrom": 0.0, "contact_atoms": 44, "contact_atoms_over_3.6_angstrom_from_the_semiconductors": 28, "structure_from_the_learned_potential": {"lattice_angstrom": [[5.11, 0.0, 0.0], [0.0, 10.84, 0.0], [-1.285, 2.715, 34.853]], "species": ["W", "W", "W", "W", "Hf", "Hf", "W", "W", "W", "W", "Hf", "Hf", "N", "N", "B", "B", "N", "B", "N", "N", "N", "B", "B", "N", "N", "B", "N", "B", "B", "B", "B", "N", "B", "N", "N", "B", "B", "N", "B", "N", "N", "N", "N", "N", "B", "B", "B", "B", "B", "N", "B", "B", "B", "N", "B", "N", "N", "N", "N", "B", "B", "B", "N", "B", "B", "N", "N", "N", "N", "N", "B", "N", "N", "N", "N", "N", "N", "B", "B", "B", "B", "B", "B", "N", "N", "N", "N", "N", "N", "B", "B", "B", "B", "B", "B", "N", "N", "N", "N", "N", "N", "B", "B", "B", "B", "B", "B", "N", "N", "N", "N", "N", "N", "B", "B", "B", "B", "B", "B", "N", "N", "N", "N", "N", "N", "B", "B", "B", "B", "B", "B", "N", "N", "N", "N", "N", "N", "B", "B", "B", "B", "B", "B", "N", "B", "N", "B", "N", "B", "N", "N", "N", "B", "B", "B", "N", "N", "N", "N", "B", "N", "B", "B", "B", "B", "N", "B", "B", "B", "B", "N", "N", "B", "N", "N", "N", "N", "B", "B", "N", "B", "N", "N", "B", "B", "B", "B", "B", "N", "N", "N", "B", "B", "B", "N", "N", "N", "N", "B", "B", "N", "N", "Hf", "Hf", "W", "W", "W", "W", "Hf", "Hf", "W", "W", "W", "W", "Hf", "Hf", "W", "W", "W", "W", "Hf", "Hf", "W", "W", "W", "W", "Hf", "Hf", "W", "W", "W", "W", "Hf", "Hf"], "cartesian_positions_angstrom": [[1.281, 8.23, -13.7], [1.28, 5.429, -13.573], [1.281, 0.062, -13.514], [1.28, 2.764, -13.411], [3.835, 6.866, -12.816], [3.834, 1.352, -12.65], [5.08, 9.512, -11.586], [2.587, 9.51, -11.584], [5.067, 4.082, -11.424], [2.591, 4.081, -11.424], [1.277, 6.954, -11.146], [1.269, 1.369, -10.45], [2.617, 2.802, -9.659], [5.042, 2.807, -9.658], [3.83, 5.435, -9.536], [1.278, 9.098, -9.534], [2.528, 6.236, -9.515], [3.834, 9.154, -9.522], [2.538, 9.979, -9.52], [0.014, 6.245, -9.524], [0.019, 9.978, -9.52], [1.267, 5.343, -9.458], [3.832, 2.0, -9.448], [3.831, 8.11, -8.355], [1.277, 8.104, -8.332], [-0.004, 7.212, -8.3], [3.828, 0.941, -8.317], [2.559, 7.209, -8.295], [2.549, 3.6, -8.291], [-0.0, 3.594, -8.29], [2.542, 0.043, -8.263], [3.83, 4.5, -8.272], [0.01, 0.047, -8.266], [1.277, 0.869, -8.258], [1.272, 4.453, -8.257], [1.278, 1.801, -7.035], [3.829, 9.027, -7.024], [5.092, 9.934, -7.026], [1.277, 9.041, -7.022], [2.566, 9.935, -7.021], [-0.004, 6.329, -7.018], [-0.003, 2.703, -7.02], [2.553, 2.708, -7.024], [2.555, 6.326, -7.014], [3.831, 5.427, -7.007], [3.829, 1.822, -6.997], [1.278, 5.42, -6.997], [0.001, 7.229, -5.743], [2.556, -0.005, -5.738], [3.828, 8.128, -5.753], [5.107, 3.613, -5.742], [2.553, 3.611, -5.744], [0.001, -0.003, -5.742], [1.28, 8.132, -5.755], [2.555, 7.223, -5.743], [3.831, 0.898, -5.741], [1.278, 0.895, -5.742], [3.827, 4.519, -5.746], [1.276, 4.514, -5.737], [1.278, 1.806, -4.471], [3.831, 9.035, -4.468], [1.278, 9.031, -4.469], [5.111, 6.324, -4.47], [3.832, 1.809, -4.463], [3.83, 5.426, -4.467], [2.55, 9.936, -4.469], [2.554, 2.709, -4.475], [2.548, 6.324, -4.47], [5.108, 2.71, -4.472], [0.001, 9.935, -4.473], [1.277, 5.421, -4.465], [3.832, 4.517, -3.194], [3.832, 8.13, -3.194], [3.832, 0.903, -3.194], [1.278, 4.517, -3.194], [1.278, 8.13, -3.194], [1.278, 0.903, -3.194], [0.0, 7.227, -3.194], [0.0, 0.0, -3.194], [0.0, 3.613, -3.194], [2.555, 7.227, -3.194], [2.555, 0.0, -3.194], [2.555, 3.613, -3.194], [0.0, 6.323, -1.916], [0.0, 9.936, -1.916], [0.0, 2.71, -1.916], [2.555, 6.323, -1.916], [2.555, 9.936, -1.916], [2.555, 2.71, -1.916], [1.278, 9.033, -1.916], [1.278, 1.807, -1.916], [1.278, 5.42, -1.916], [3.832, 9.033, -1.916], [3.832, 1.807, -1.916], [3.832, 5.42, -1.916], [1.278, 8.13, -0.639], [1.278, 0.903, -0.639], [1.278, 4.517, -0.639], [3.832, 8.13, -0.639], [3.832, 0.903, -0.639], [3.832, 4.517, -0.639], [2.555, 0.0, -0.639], [2.555, 3.613, -0.639], [2.555, 7.227, -0.639], [5.11, 0.0, -0.639], [5.11, 3.613, -0.639], [5.11, 7.227, -0.639], [2.555, 9.936, 0.639], [2.555, 2.71, 0.639], [2.555, 6.323, 0.639], [0.0, 9.936, 0.639], [0.0, 2.71, 0.639], [0.0, 6.323, 0.639], [3.832, 1.807, 0.639], [3.832, 5.42, 0.639], [3.832, 9.033, 0.639], [1.278, 1.807, 0.639], [1.278, 5.42, 0.639], [1.278, 9.033, 0.639], [3.832, 0.903, 1.916], [3.832, 4.517, 1.916], [3.832, 8.13, 1.916], [1.278, 0.903, 1.916], [1.278, 4.517, 1.916], [1.278, 8.13, 1.916], [0.0, 3.613, 1.916], [0.0, 7.227, 1.916], [0.0, 0.0, 1.916], [2.555, 3.613, 1.916], [2.555, 7.227, 1.916], [2.555, 0.0, 1.916], [0.0, 2.71, 3.194], [0.0, 6.323, 3.194], [0.0, 9.936, 3.194], [2.555, 2.71, 3.194], [2.555, 6.323, 3.194], [2.555, 9.936, 3.194], [1.278, 5.42, 3.194], [1.278, 9.033, 3.194], [1.278, 1.807, 3.194], [3.832, 5.42, 3.194], [3.832, 9.033, 3.194], [3.832, 1.807, 3.194], [3.83, 8.127, 4.471], [-0.001, 0.006, 4.464], [1.278, 4.511, 4.469], [2.554, 0.01, 4.465], [1.273, 0.906, 4.469], [2.553, 7.231, 4.461], [1.276, 8.129, 4.47], [3.834, 0.905, 4.466], [3.83, 4.512, 4.468], [0.0, 3.614, 4.466], [2.555, 3.612, 4.465], [5.11, 7.225, 4.472], [-0.004, 9.936, 5.732], [2.549, 6.32, 5.737], [2.554, 9.939, 5.738], [0.002, 6.314, 5.742], [3.831, 5.418, 5.735], [2.558, 2.707, 5.749], [1.277, 5.412, 5.736], [3.831, 9.033, 5.739], [1.279, 1.806, 5.743], [1.276, 9.034, 5.739], [5.108, 2.713, 5.75], [3.835, 1.803, 5.739], [2.552, 7.244, 6.994], [5.106, -0.002, 6.996], [2.558, 0.002, 7.004], [1.279, 0.905, 7.015], [3.829, 0.912, 7.016], [2.558, 3.609, 7.02], [1.291, 4.515, 7.023], [3.828, 8.129, 7.018], [3.817, 4.517, 7.02], [1.277, 8.13, 7.016], [-0.002, 3.619, 7.024], [0.0, 7.226, 7.034], [5.11, 9.873, 8.255], [1.268, 5.468, 8.263], [5.11, 6.291, 8.255], [2.553, 9.919, 8.269], [3.846, 5.466, 8.264], [3.832, 9.015, 8.291], [1.28, 1.791, 8.3], [3.828, 1.792, 8.302], [1.276, 9.013, 8.29], [2.556, 6.365, 8.314], [-0.002, 2.688, 8.339], [2.554, 2.693, 8.352], [2.56, 7.416, 9.454], [5.111, 10.761, 9.459], [2.553, 3.739, 9.524], [1.254, 0.824, 9.523], [1.259, 4.564, 9.522], [3.856, 0.821, 9.524], [3.847, 4.563, 9.522], [5.109, 3.686, 9.538], [2.553, 0.018, 9.531], [3.767, 8.227, 9.657], [1.349, 8.224, 9.657], [5.108, 6.789, 10.446], [0.0, 1.542, 11.15], [1.315, 9.504, 11.419], [3.792, 9.504, 11.422], [1.311, 4.094, 11.586], [3.801, 4.094, 11.588], [2.556, 6.774, 12.65], [2.559, 1.452, 12.815], [0.001, 8.188, 13.413], [0.001, 5.487, 13.524], [0.002, 0.014, 13.562], [0.004, 2.821, 13.702], [2.557, 9.523, 14.45], [2.557, 4.135, 14.563], [3.834, 6.838, 15.455], [3.835, 1.398, 15.523], [1.276, 6.837, 15.454], [1.279, 1.397, 15.522], [0.0, 9.52, 16.418], [0.0, 4.135, 16.491], [2.554, 8.162, 17.398], [2.554, 2.78, 17.453], [2.556, 5.477, 17.45], [2.555, 0.044, 17.406], [-0.002, 6.818, 18.405], [-0.002, 1.418, 18.393], [1.274, 4.139, 19.41], [1.276, 9.514, 19.32], [3.832, 4.138, 19.409], [3.831, 9.514, 19.321], [2.552, 6.816, 20.392], [2.552, 1.421, 20.303]]}, "structure_relaxed_in_r2scan": {"lattice_angstrom": [[5.11, 0.0, 0.0], [0.0, 10.84, 0.0], [-1.279, 2.721, 34.818]], "species": ["W", "W", "W", "W", "Hf", "Hf", "W", "W", "W", "W", "Hf", "Hf", "N", "N", "B", "B", "N", "B", "N", "N", "N", "B", "B", "N", "N", "B", "N", "B", "B", "B", "B", "N", "B", "N", "N", "B", "B", "N", "B", "N", "N", "N", "N", "N", "B", "B", "B", "B", "B", "N", "B", "B", "B", "N", "B", "N", "N", "N", "N", "B", "B", "B", "N", "B", "B", "N", "N", "N", "N", "N", "B", "N", "N", "N", "N", "N", "N", "B", "B", "B", "B", "B", "B", "N", "N", "N", "N", "N", "N", "B", "B", "B", "B", "B", "B", "N", "N", "N", "N", "N", "N", "B", "B", "B", "B", "B", "B", "N", "N", "N", "N", "N", "N", "B", "B", "B", "B", "B", "B", "N", "N", "N", "N", "N", "N", "B", "B", "B", "B", "B", "B", "N", "N", "N", "N", "N", "N", "B", "B", "B", "B", "B", "B", "N", "B", "N", "B", "N", "B", "N", "N", "N", "B", "B", "B", "N", "N", "N", "N", "B", "N", "B", "B", "B", "B", "N", "B", "B", "B", "B", "N", "N", "B", "N", "N", "N", "N", "B", "B", "N", "B", "N", "N", "B", "B", "B", "B", "B", "N", "N", "N", "B", "B", "B", "N", "N", "N", "N", "B", "B", "N", "N", "Hf", "Hf", "W", "W", "W", "W", "Hf", "Hf", "W", "W", "W", "W", "Hf", "Hf", "W", "W", "W", "W", "Hf", "Hf", "W", "W", "W", "W", "Hf", "Hf", "W", "W", "W", "W", "Hf", "Hf"], "cartesian_positions_angstrom": [[1.277, 8.219, -13.66], [1.277, 5.428, -13.546], [1.277, 0.041, -13.521], [1.277, 2.746, -13.443], [3.832, 6.819, -12.765], [3.832, 1.35, -12.676], [5.068, 9.532, -11.586], [2.596, 9.531, -11.587], [5.076, 4.044, -11.444], [2.588, 4.044, -11.444], [1.276, 6.932, -11.089], [1.277, 1.373, -10.405], [2.615, 2.788, -9.646], [5.047, 2.786, -9.648], [3.83, 5.408, -9.574], [1.276, 9.13, -9.52], [2.556, 6.25, -9.528], [3.832, 9.181, -9.526], [2.532, 9.996, -9.526], [-0.002, 6.247, -9.527], [0.02, 9.998, -9.524], [1.278, 5.31, -9.482], [3.831, 2.028, -9.413], [3.836, 8.131, -8.358], [1.279, 8.113, -8.334], [-0.002, 7.211, -8.328], [3.829, 0.944, -8.312], [2.562, 7.214, -8.329], [2.554, 3.604, -8.289], [-0.003, 3.606, -8.295], [2.538, 0.045, -8.267], [3.83, 4.5, -8.272], [0.014, 0.05, -8.266], [1.278, 0.877, -8.237], [1.275, 4.461, -8.252], [1.278, 1.805, -7.028], [3.832, 9.031, -7.03], [5.101, 9.932, -7.018], [1.277, 9.037, -7.037], [2.564, 9.932, -7.015], [0.002, 6.323, -7.023], [-0.0, 2.706, -7.013], [2.556, 2.704, -7.009], [2.555, 6.326, -7.022], [3.833, 5.419, -7.011], [3.832, 1.824, -6.992], [1.279, 5.423, -7.004], [0.003, 7.226, -5.756], [2.555, 0.006, -5.743], [3.836, 8.124, -5.756], [5.112, 3.624, -5.739], [2.551, 3.625, -5.738], [0.004, 0.007, -5.744], [1.279, 8.139, -5.754], [2.557, 7.227, -5.752], [3.833, 0.904, -5.737], [1.281, 0.908, -5.73], [3.832, 4.519, -5.73], [1.276, 4.528, -5.736], [1.278, 1.811, -4.465], [3.835, 9.03, -4.476], [1.276, 9.034, -4.466], [5.109, 6.33, -4.473], [3.834, 1.818, -4.466], [3.832, 5.426, -4.464], [2.557, 9.934, -4.474], [2.554, 2.714, -4.467], [2.555, 6.329, -4.469], [5.113, 2.715, -4.468], [-0.0, 9.938, -4.474], [1.277, 5.426, -4.462], [3.832, 4.517, -3.194], [3.832, 8.13, -3.194], [3.832, 0.903, -3.194], [1.278, 4.517, -3.194], [1.278, 8.13, -3.194], [1.278, 0.903, -3.194], [0.0, 7.227, -3.194], [0.0, 0.0, -3.194], [0.0, 3.613, -3.194], [2.555, 7.227, -3.194], [2.555, 0.0, -3.194], [2.555, 3.613, -3.194], [0.0, 6.323, -1.916], [0.0, 9.936, -1.916], [0.0, 2.71, -1.916], [2.555, 6.323, -1.916], [2.555, 9.936, -1.916], [2.555, 2.71, -1.916], [1.278, 9.033, -1.916], [1.278, 1.807, -1.916], [1.278, 5.42, -1.916], [3.832, 9.033, -1.916], [3.832, 1.807, -1.916], [3.832, 5.42, -1.916], [1.278, 8.13, -0.639], [1.278, 0.903, -0.639], [1.278, 4.517, -0.639], [3.832, 8.13, -0.639], [3.832, 0.903, -0.639], [3.832, 4.517, -0.639], [2.555, 0.0, -0.639], [2.555, 3.613, -0.639], [2.555, 7.227, -0.639], [5.11, 0.0, -0.639], [5.11, 3.613, -0.639], [5.11, 7.227, -0.639], [2.555, 9.936, 0.639], [2.555, 2.71, 0.639], [2.555, 6.323, 0.639], [0.0, 9.936, 0.639], [0.0, 2.71, 0.639], [0.0, 6.323, 0.639], [3.832, 1.807, 0.639], [3.832, 5.42, 0.639], [3.832, 9.033, 0.639], [1.278, 1.807, 0.639], [1.278, 5.42, 0.639], [1.278, 9.033, 0.639], [3.832, 0.903, 1.916], [3.832, 4.517, 1.916], [3.832, 8.13, 1.916], [1.278, 0.903, 1.916], [1.278, 4.517, 1.916], [1.278, 8.13, 1.916], [0.0, 3.613, 1.916], [0.0, 7.227, 1.916], [0.0, 0.0, 1.916], [2.555, 3.613, 1.916], [2.555, 7.227, 1.916], [2.555, 0.0, 1.916], [0.0, 2.71, 3.194], [0.0, 6.323, 3.194], [0.0, 9.936, 3.194], [2.555, 2.71, 3.194], [2.555, 6.323, 3.194], [2.555, 9.936, 3.194], [1.278, 5.42, 3.194], [1.278, 9.033, 3.194], [1.278, 1.807, 3.194], [3.832, 5.42, 3.194], [3.832, 9.033, 3.194], [3.832, 1.807, 3.194], [3.833, 8.125, 4.459], [0.001, 0.0, 4.466], [1.278, 4.511, 4.465], [2.553, -0.002, 4.468], [1.278, 0.902, 4.467], [2.554, 7.231, 4.468], [1.277, 8.128, 4.463], [3.831, 0.899, 4.464], [3.832, 4.51, 4.466], [0.0, 3.609, 4.472], [2.554, 3.607, 4.479], [5.11, 7.225, 4.469], [-0.0, 9.94, 5.74], [2.557, 6.318, 5.738], [2.555, 9.93, 5.735], [-0.001, 6.322, 5.735], [3.835, 5.42, 5.734], [2.555, 2.701, 5.761], [1.276, 5.421, 5.736], [3.835, 9.034, 5.732], [1.278, 1.805, 5.746], [1.274, 9.038, 5.734], [5.11, 2.711, 5.758], [3.832, 1.803, 5.743], [2.555, 7.25, 6.987], [5.109, 0.008, 7.001], [2.556, 0.002, 7.011], [1.278, 0.909, 7.019], [3.833, 0.914, 7.022], [2.558, 3.616, 7.03], [1.288, 4.518, 7.019], [3.833, 8.13, 7.013], [3.824, 4.522, 7.018], [1.275, 8.132, 7.013], [-0.001, 3.623, 7.03], [-0.001, 7.229, 7.026], [5.11, 9.888, 8.252], [1.266, 5.474, 8.269], [5.113, 6.304, 8.235], [2.552, 9.924, 8.275], [3.848, 5.475, 8.269], [3.832, 9.032, 8.292], [1.281, 1.799, 8.326], [3.827, 1.797, 8.334], [1.276, 9.03, 8.295], [2.557, 6.375, 8.311], [-0.002, 2.704, 8.33], [2.554, 2.72, 8.36], [2.55, 7.456, 9.413], [5.109, 10.737, 9.484], [2.555, 3.763, 9.532], [1.279, 0.838, 9.531], [1.256, 4.582, 9.528], [3.827, 0.834, 9.535], [3.853, 4.583, 9.528], [5.109, 3.713, 9.525], [2.553, -0.009, 9.579], [3.766, 8.215, 9.648], [1.336, 8.215, 9.651], [5.106, 6.799, 10.407], [-0.002, 1.522, 11.091], [1.307, 9.467, 11.448], [3.8, 9.467, 11.448], [1.318, 4.12, 11.591], [3.79, 4.12, 11.591], [2.554, 6.78, 12.681], [2.554, 1.406, 12.768], [-0.001, 8.175, 13.452], [-0.001, 5.473, 13.526], [-0.002, 0.014, 13.545], [-0.001, 2.808, 13.659], [2.554, 9.497, 14.465], [2.554, 4.136, 14.555], [3.834, 6.83, 15.461], [3.831, 1.388, 15.503], [1.273, 6.83, 15.461], [1.276, 1.387, 15.502], [-0.002, 9.521, 16.41], [-0.002, 4.128, 16.465], [2.554, 8.16, 17.4], [2.553, 2.772, 17.416], [2.554, 5.472, 17.425], [2.554, 0.04, 17.4], [-0.002, 6.818, 18.403], [-0.002, 1.412, 18.365], [1.273, 4.128, 19.369], [1.277, 9.515, 19.31], [3.834, 4.128, 19.368], [3.83, 9.515, 19.311], [2.553, 6.796, 20.356], [2.553, 1.428, 20.269]]}}, {"contact_face": "(100)", "contact_strains_percent": [1.0, -4.7], "area_angstrom2": 55.4, "formula": "B85Hf14N86W24", "electron_barrier_eV": 3.31, "hole_barrier_eV": 2.47, "interface_energy_J_per_m2": 3.63, "k_mesh": [4, 4, 1], "largest_force_eV_per_angstrom": 0.338, "relaxation_settled": true, "thickest_mixed_layer_angstrom": 0.0, "contact_atoms": 38, "contact_atoms_over_3.6_angstrom_from_the_semiconductors": 21, "structure_from_the_learned_potential": {"lattice_angstrom": [[0.0, 7.227, 0.0], [-7.665, 0.0, 0.0], [1.892, -1.699, 30.888]], "species": ["W", "W", "W", "W", "Hf", "Hf", "W", "W", "W", "W", "Hf", "Hf", "N", "B", "N", "B", "N", "B", "N", "N", "B", "B", "B", "B", "N", "N", "B", "N", "N", "N", "B", "B", "N", "B", "N", "B", "N", "B", "N", "N", "B", "B", "N", "N", "B", "B", "B", "B", "N", "N", "B", "B", "B", "N", "N", "N", "B", "N", "B", "N", "N", "B", "N", "N", "N", "N", "N", "N", "B", "B", "B", "B", "B", "B", "N", "N", "N", "N", "N", "N", "B", "B", "B", "B", "B", "B", "N", "N", "N", "N", "N", "N", "B", "B", "B", "B", "B", "B", "N", "N", "N", "N", "N", "N", "B", "B", "B", "B", "B", "B", "N", "N", "N", "N", "N", "N", "B", "B", "B", "B", "B", "B", "N", "N", "N", "N", "N", "N", "B", "B", "B", "B", "B", "B", "B", "B", "N", "B", "N", "B", "N", "N", "B", "B", "N", "N", "N", "N", "B", "B", "B", "N", "N", "B", "N", "N", "B", "B", "B", "N", "B", "N", "N", "B", "B", "B", "B", "N", "N", "N", "B", "N", "B", "N", "N", "B", "B", "N", "N", "B", "N", "B", "N", "Hf", "Hf", "W", "W", "W", "W", "Hf", "Hf", "W", "W", "W", "W", "Hf", "Hf", "W", "W", "W", "W", "Hf", "Hf", "W", "W", "W", "W", "Hf", "Hf"], "cartesian_positions_angstrom": [[-1.908, 4.152, -12.605], [-3.8, 2.334, -12.595], [-5.723, 0.527, -12.561], [-7.598, 6.02, -12.529], [-6.684, 3.269, -11.68], [-2.872, 6.833, -11.658], [-1.908, 2.354, -10.593], [-5.667, 5.937, -10.494], [-3.839, 4.088, -10.501], [-7.601, 0.693, -10.298], [-0.902, 5.117, -10.054], [-4.811, 1.488, -9.943], [-0.073, 2.986, -9.771], [-3.505, 5.896, -9.357], [-1.316, 0.829, -8.381], [-5.098, 3.756, -8.355], [-6.379, 4.572, -8.335], [-7.626, 3.618, -8.328], [-3.766, 4.608, -8.314], [-6.407, 0.842, -8.301], [-2.521, 3.678, -8.274], [-2.639, 7.191, -8.277], [-5.123, 7.194, -8.174], [-0.039, 0.016, -8.189], [-3.875, 0.855, -8.169], [-1.261, 4.495, -8.134], [-1.279, 1.798, -7.085], [-5.105, 2.73, -7.083], [-7.653, 2.688, -7.072], [-2.559, 2.693, -7.068], [-6.395, 1.821, -7.052], [-6.388, 5.403, -7.026], [-0.0, 6.303, -7.008], [-3.835, 1.81, -7.006], [-5.112, 6.285, -6.973], [-3.811, 5.448, -6.965], [-2.55, 6.322, -6.962], [-1.276, 5.414, -6.942], [-1.274, 0.908, -5.76], [-6.386, 0.91, -5.758], [-5.115, 3.616, -5.757], [-7.668, 3.599, -5.75], [-6.395, 4.496, -5.756], [-3.831, 4.502, -5.75], [0.003, 0.005, -5.737], [-2.548, 3.599, -5.736], [-2.55, 0.02, -5.723], [-5.113, 0.015, -5.712], [-3.836, 0.914, -5.715], [-1.279, 4.504, -5.703], [-1.273, 1.806, -4.466], [-6.387, 1.811, -4.47], [-6.392, 5.412, -4.47], [-5.107, 2.707, -4.484], [-0.002, 2.707, -4.479], [-2.554, 2.701, -4.471], [-3.83, 1.805, -4.454], [-0.004, 6.323, -4.473], [-3.836, 5.417, -4.457], [-5.116, 6.318, -4.467], [-2.561, 6.325, -4.467], [-1.283, 5.418, -4.446], [-1.278, 4.517, -3.194], [-1.278, 0.903, -3.194], [-6.387, 4.517, -3.194], [-6.387, 0.903, -3.194], [-3.832, 4.517, -3.194], [-3.832, 0.903, -3.194], [0.0, 0.0, -3.194], [0.0, 3.613, -3.194], [-5.11, 0.0, -3.194], [-5.11, 3.613, -3.194], [-2.555, 0.0, -3.194], [-2.555, 3.613, -3.194], [0.0, 6.323, -1.916], [0.0, 2.71, -1.916], [-5.11, 6.323, -1.916], [-5.11, 2.71, -1.916], [-2.555, 6.323, -1.916], [-2.555, 2.71, -1.916], [-6.387, 1.807, -1.916], [-6.387, 5.42, -1.916], [-3.832, 1.807, -1.916], [-3.832, 5.42, -1.916], [-1.278, 1.807, -1.916], [-1.278, 5.42, -1.916], [-6.387, 0.903, -0.639], [-6.387, 4.517, -0.639], [-3.832, 0.903, -0.639], [-3.832, 4.517, -0.639], [-1.278, 0.903, -0.639], [-1.278, 4.517, -0.639], [-5.11, 3.613, -0.639], [-5.11, 7.227, -0.639], [-2.555, 3.613, -0.639], [-2.555, 7.227, -0.639], [0.0, 3.613, -0.639], [0.0, 7.227, -0.639], [-5.11, 2.71, 0.639], [-5.11, 6.323, 0.639], [-2.555, 2.71, 0.639], [-2.555, 6.323, 0.639], [-7.665, 2.71, 0.639], [-7.665, 6.323, 0.639], [-3.832, 5.42, 0.639], [-3.832, 1.807, 0.639], [-1.278, 5.42, 0.639], [-1.278, 1.807, 0.639], [-6.387, 5.42, 0.639], [-6.387, 1.807, 0.639], [-3.832, 4.517, 1.916], [-3.832, 0.903, 1.916], [-1.278, 4.517, 1.916], [-1.278, 0.903, 1.916], [-6.387, 4.517, 1.916], [-6.387, 0.903, 1.916], [-2.555, 0.0, 1.916], [-2.555, 3.613, 1.916], [0.0, 0.0, 1.916], [0.0, 3.613, 1.916], [-5.11, 0.0, 1.916], [-5.11, 3.613, 1.916], [-2.555, 6.323, 3.194], [-2.555, 2.71, 3.194], [0.0, 6.323, 3.194], [0.0, 2.71, 3.194], [-5.11, 6.323, 3.194], [-5.11, 2.71, 3.194], [-1.278, 1.807, 3.194], [-1.278, 5.42, 3.194], [-6.387, 1.807, 3.194], [-6.387, 5.42, 3.194], [-3.832, 1.807, 3.194], [-3.832, 5.42, 3.194], [-2.554, 3.61, 4.45], [-7.662, -0.002, 4.458], [-3.836, 4.509, 4.467], [-2.555, -0.0, 4.468], [-1.275, 0.896, 4.471], [-7.666, 3.607, 4.468], [-1.278, 4.518, 4.475], [-6.391, 4.508, 4.472], [-5.114, 3.606, 4.466], [-5.112, 0.001, 4.47], [-3.832, 0.898, 4.477], [-6.391, 0.902, 4.479], [-2.552, 2.705, 5.711], [-7.663, 6.32, 5.728], [-1.279, 5.437, 5.72], [-3.842, 5.421, 5.724], [-6.382, 5.417, 5.731], [-5.111, 2.695, 5.748], [-2.561, 6.322, 5.75], [-1.277, 1.798, 5.736], [-7.67, 2.703, 5.753], [-5.115, 6.322, 5.753], [-3.834, 1.803, 5.742], [-6.387, 1.807, 5.75], [-2.56, 3.605, 6.958], [-3.836, 4.493, 6.996], [-7.656, 0.003, 6.993], [-6.378, 4.478, 7.004], [-1.28, 4.51, 7.023], [-7.663, 3.624, 7.025], [-5.107, 3.592, 7.031], [-5.106, 0.008, 7.034], [-2.573, 0.02, 7.039], [-3.85, 0.891, 7.047], [-1.278, 0.874, 7.053], [-6.383, 0.899, 7.069], [-1.28, 5.569, 8.086], [-2.565, 2.687, 8.139], [-3.824, 5.434, 8.182], [-7.65, 6.246, 8.214], [-0.022, 2.715, 8.253], [-6.367, 5.354, 8.247], [-1.282, 1.884, 8.261], [-5.103, 6.281, 8.289], [-2.558, 6.276, 8.297], [-6.393, 1.933, 8.297], [-5.106, 2.751, 8.322], [-3.86, 1.812, 8.318], [-3.727, 1.186, 9.766], [-6.637, 7.012, 9.929], [-2.956, 3.365, 10.042], [-3.798, 6.188, 10.282], [-7.61, 2.459, 10.356], [-5.762, 4.185, 10.432], [-1.847, 0.684, 10.622], [-0.92, 5.139, 11.647], [-4.78, 1.551, 11.674], [-5.714, 6.053, 12.527], [-3.853, 4.316, 12.524], [-7.632, 0.643, 12.56], [-1.868, 2.454, 12.57], [-6.684, 3.37, 13.472], [-2.859, 6.98, 13.459], [-1.913, 4.272, 14.453], [-5.741, 0.648, 14.46], [-7.644, 6.053, 14.48], [-3.823, 2.464, 14.476], [-4.777, 5.166, 15.43], [-0.944, 1.554, 15.427], [-7.639, 4.272, 16.41], [-3.823, 0.645, 16.394], [-1.905, 6.059, 16.382], [-5.73, 2.463, 16.392], [-6.692, 6.984, 17.411], [-2.866, 3.362, 17.389]]}, "structure_relaxed_in_r2scan": {"lattice_angstrom": [[0.0, 7.227, 0.0], [-7.665, 0.0, 0.0], [1.893, -1.69, 30.89]], "species": ["W", "W", "W", "W", "Hf", "Hf", "W", "W", "W", "W", "Hf", "Hf", "N", "B", "N", "B", "N", "B", "N", "N", "B", "B", "B", "B", "N", "N", "B", "N", "N", "N", "B", "B", "N", "B", "N", "B", "N", "B", "N", "N", "B", "B", "N", "N", "B", "B", "B", "B", "N", "N", "B", "B", "B", "N", "N", "N", "B", "N", "B", "N", "N", "B", "N", "N", "N", "N", "N", "N", "B", "B", "B", "B", "B", "B", "N", "N", "N", "N", "N", "N", "B", "B", "B", "B", "B", "B", "N", "N", "N", "N", "N", "N", "B", "B", "B", "B", "B", "B", "N", "N", "N", "N", "N", "N", "B", "B", "B", "B", "B", "B", "N", "N", "N", "N", "N", "N", "B", "B", "B", "B", "B", "B", "N", "N", "N", "N", "N", "N", "B", "B", "B", "B", "B", "B", "B", "B", "N", "B", "N", "B", "N", "N", "B", "B", "N", "N", "N", "N", "B", "B", "B", "N", "N", "B", "N", "N", "B", "B", "B", "N", "B", "N", "N", "B", "B", "B", "B", "N", "N", "N", "B", "N", "B", "N", "N", "B", "B", "N", "N", "B", "N", "B", "N", "Hf", "Hf", "W", "W", "W", "W", "Hf", "Hf", "W", "W", "W", "W", "Hf", "Hf", "W", "W", "W", "W", "Hf", "Hf", "W", "W", "W", "W", "Hf", "Hf"], "cartesian_positions_angstrom": [[-1.916, 4.169, -12.603], [-3.802, 2.355, -12.592], [-5.744, 0.555, -12.537], [-7.614, 6.056, -12.511], [-6.698, 3.291, -11.665], [-2.875, 6.855, -11.648], [-1.911, 2.403, -10.619], [-5.648, 5.943, -10.518], [-3.848, 4.102, -10.512], [-7.605, 0.739, -10.306], [-0.889, 5.135, -10.047], [-4.784, 1.493, -9.938], [-0.079, 3.015, -9.779], [-3.577, 5.929, -9.35], [-1.307, 0.814, -8.352], [-5.104, 3.789, -8.365], [-6.383, 4.576, -8.329], [-7.626, 3.631, -8.324], [-3.782, 4.642, -8.313], [-6.396, 0.84, -8.31], [-2.52, 3.704, -8.305], [-2.627, 7.196, -8.29], [-5.103, 7.171, -8.204], [-0.033, 0.009, -8.193], [-3.854, 0.86, -8.178], [-1.266, 4.504, -8.144], [-1.283, 1.806, -7.108], [-5.103, 2.739, -7.099], [-7.657, 2.692, -7.071], [-2.558, 2.709, -7.078], [-6.391, 1.826, -7.085], [-6.392, 5.41, -7.035], [-0.002, 6.302, -7.009], [-3.832, 1.826, -7.036], [-5.114, 6.294, -6.979], [-3.817, 5.457, -6.955], [-2.549, 6.322, -6.968], [-1.278, 5.418, -6.964], [-1.277, 0.917, -5.772], [-6.387, 0.916, -5.766], [-5.116, 3.622, -5.77], [-7.663, 3.601, -5.75], [-6.394, 4.508, -5.753], [-3.832, 4.509, -5.745], [-0.002, 0.015, -5.749], [-2.546, 3.615, -5.76], [-2.553, 0.02, -5.734], [-5.108, 0.023, -5.733], [-3.832, 0.93, -5.727], [-1.271, 4.51, -5.711], [-1.278, 1.808, -4.481], [-6.384, 1.806, -4.479], [-6.389, 5.42, -4.471], [-5.115, 2.717, -4.485], [0.004, 2.701, -4.474], [-2.553, 2.716, -4.484], [-3.833, 1.815, -4.464], [0.002, 6.333, -4.475], [-3.833, 5.423, -4.46], [-5.111, 6.329, -4.472], [-2.556, 6.328, -4.462], [-1.277, 5.421, -4.455], [-1.278, 4.517, -3.194], [-1.278, 0.903, -3.194], [-6.387, 4.517, -3.194], [-6.387, 0.903, -3.194], [-3.832, 4.517, -3.194], [-3.832, 0.903, -3.194], [0.0, 0.0, -3.194], [0.0, 3.613, -3.194], [-5.11, 0.0, -3.194], [-5.11, 3.613, -3.194], [-2.555, 0.0, -3.194], [-2.555, 3.613, -3.194], [0.0, 6.323, -1.916], [0.0, 2.71, -1.916], [-5.11, 6.323, -1.916], [-5.11, 2.71, -1.916], [-2.555, 6.323, -1.916], [-2.555, 2.71, -1.916], [-6.387, 1.807, -1.916], [-6.387, 5.42, -1.916], [-3.832, 1.807, -1.916], [-3.832, 5.42, -1.916], [-1.278, 1.807, -1.916], [-1.278, 5.42, -1.916], [-6.387, 0.903, -0.639], [-6.387, 4.517, -0.639], [-3.832, 0.903, -0.639], [-3.832, 4.517, -0.639], [-1.278, 0.903, -0.639], [-1.278, 4.517, -0.639], [-5.11, 3.613, -0.639], [-5.11, 7.227, -0.639], [-2.555, 3.613, -0.639], [-2.555, 7.227, -0.639], [0.0, 3.613, -0.639], [0.0, 7.227, -0.639], [-5.11, 2.71, 0.639], [-5.11, 6.323, 0.639], [-2.555, 2.71, 0.639], [-2.555, 6.323, 0.639], [-7.665, 2.71, 0.639], [-7.665, 6.323, 0.639], [-3.832, 5.42, 0.639], [-3.832, 1.807, 0.639], [-1.278, 5.42, 0.639], [-1.278, 1.807, 0.639], [-6.387, 5.42, 0.639], [-6.387, 1.807, 0.639], [-3.832, 4.517, 1.916], [-3.832, 0.903, 1.916], [-1.278, 4.517, 1.916], [-1.278, 0.903, 1.916], [-6.387, 4.517, 1.916], [-6.387, 0.903, 1.916], [-2.555, 0.0, 1.916], [-2.555, 3.613, 1.916], [0.0, 0.0, 1.916], [0.0, 3.613, 1.916], [-5.11, 0.0, 1.916], [-5.11, 3.613, 1.916], [-2.555, 6.323, 3.194], [-2.555, 2.71, 3.194], [0.0, 6.323, 3.194], [0.0, 2.71, 3.194], [-5.11, 6.323, 3.194], [-5.11, 2.71, 3.194], [-1.278, 1.807, 3.194], [-1.278, 5.42, 3.194], [-6.387, 1.807, 3.194], [-6.387, 5.42, 3.194], [-3.832, 1.807, 3.194], [-3.832, 5.42, 3.194], [-2.561, 3.608, 4.46], [-7.661, 0.005, 4.466], [-3.834, 4.522, 4.47], [-2.559, 0.005, 4.469], [-1.278, 0.903, 4.478], [-7.66, 3.61, 4.476], [-1.28, 4.515, 4.468], [-6.386, 4.519, 4.476], [-5.111, 3.611, 4.472], [-5.111, 0.001, 4.474], [-3.835, 0.904, 4.475], [-6.385, 0.906, 4.483], [-2.555, 2.711, 5.719], [-7.663, 6.34, 5.741], [-1.277, 5.445, 5.716], [-3.837, 5.435, 5.735], [-6.386, 5.428, 5.752], [-5.108, 2.706, 5.752], [-2.558, 6.34, 5.752], [-1.279, 1.812, 5.752], [-7.668, 2.711, 5.761], [-5.113, 6.334, 5.756], [-3.836, 1.809, 5.748], [-6.386, 1.816, 5.767], [-2.562, 3.619, 6.976], [-3.835, 4.505, 6.999], [-7.662, 0.01, 7.039], [-6.376, 4.499, 7.021], [-1.282, 4.523, 7.016], [-7.659, 3.64, 7.041], [-5.105, 3.608, 7.039], [-5.105, 0.018, 7.065], [-2.563, 0.032, 7.057], [-3.842, 0.9, 7.048], [-1.273, 0.892, 7.058], [-6.387, 0.903, 7.084], [-1.293, 5.559, 8.094], [-2.547, 2.708, 8.144], [-3.825, 5.443, 8.182], [-7.68, 6.24, 8.236], [-0.01, 2.737, 8.258], [-6.364, 5.352, 8.286], [-1.274, 1.901, 8.28], [-5.096, 6.302, 8.298], [-2.562, 6.274, 8.294], [-6.392, 1.962, 8.34], [-5.098, 2.765, 8.312], [-3.845, 1.841, 8.311], [-3.716, 1.22, 9.771], [-6.687, 7.036, 9.906], [-2.965, 3.378, 10.044], [-3.834, 6.245, 10.28], [-7.655, 2.521, 10.395], [-5.768, 4.209, 10.44], [-1.872, 0.697, 10.632], [-0.955, 5.162, 11.681], [-4.794, 1.578, 11.657], [-5.73, 6.08, 12.493], [-3.87, 4.35, 12.505], [-7.663, 0.683, 12.54], [-1.889, 2.477, 12.586], [-6.707, 3.409, 13.475], [-2.874, 7.018, 13.478], [-1.931, 4.314, 14.466], [-5.753, 0.684, 14.457], [-7.661, 6.107, 14.475], [-3.846, 2.503, 14.478], [-4.794, 5.211, 15.433], [-0.955, 1.597, 15.43], [-7.656, 4.316, 16.409], [-3.832, 0.686, 16.394], [-1.918, 6.1, 16.389], [-5.739, 2.511, 16.392], [-6.71, 7.029, 17.396], [-2.883, 3.4, 17.409]]}}], "notes_on_the_results": {"notes": ["the search could add or remove atoms at the chemical potentials given, as if from a reservoir, and the interface energy includes what that gained; had the two crystals been their only source, with pure elements left over, the same cells would give 3.71 J/m², or less if those elements reacted in turn"]}, "run_times": ["structure search with the learned potential PET-MAD, 3 runs (156 to 234 atoms): 1,179 to 1,877 s each on 16 vCPUs (AMD EPYC).", "r²SCAN relaxation in our DFT code, 2 runs (209 to 234 atoms): 325 to 775 s each on 16 vCPUs (AMD EPYC, Intel Xeon).", "r²SCAN single point in our DFT code (234 atoms): 1,169 s on 16 vCPUs (AMD EPYC).", "r²SCAN single point in our DFT code (209 atoms): 175 s on 16 vCPUs (AMD EPYC)."]}